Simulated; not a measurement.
{"material": "amorphous SiO₂/largely crystalline HfO₂ with an oxide layer of 50% Ag and 50% Mg", "family": "dipole layers between amorphous silica and largely crystalline hafnia", "design": {"dopant": "Mg", "codopant": "Ag", "share": 50}, "added_cations_1e14_per_cm2": {"Ag": 3.63, "Mg": 3.63}, "method": "Learned potentials made this structure. NEP89 quenched the two films, and PET-MAD relaxed them, and then, with every mass set to 25 u, melted the middle of the stack at 5000 K, held it at 3200 K for 4.5 ps, cooled it to 1400 K in 9 ps and then to 100 K, and relaxed it. r²SCAN at 500 eV (PAW, Γ point, dipole correction) then relaxed it for up to 12 steps, towards 0.12 eV/Å. Atoms tagged 0 stayed where the potentials put them, and those tagged 2 moved as one body. The undoped stacks' and crystalline oxides' values were calculated beforehand in the DFT code, with the same PAW files. A threshold shift is the vacuum step of a blank, which is the same stack with a layer of HfO₂, less this stack's.", "check_against_measurements": "This method missed its check: for six elements, differences between mean shifts were 0.32 V off, where 0.25 was allowed and predicting no change gives 0.44. That supports a large change's direction, and not its size. The other quantities are unchecked. No measured shift was compared for Ag.", "limits": "There is no silicon channel, gate metal or fixed charge, and the layer was put at the interface by hand. The potentials have no explicit long-range electrostatics. PET-MAD's energies favour large dipoles more than r²SCAN's do, so it probably exaggerates differences between layers. The slab's free faces can set its gap. The melt's height is fixed by an assumed volume for each oxide, which the added thickness mostly repeats.", "note": "This is one small glass. Its step scatters from glass to glass by 0.6 to 1.2 V, depending on the layer, so only the mean of many is a prediction. A state's shares are as the DFT code divides it among the atoms, and another division would give other shares.", "zero_of_the_shifts": "The blank only adds HfO₂ to HfO₂, which should shift nothing, yet its vacuum step lies 0.26 ± 0.05 V from that of the stack with no layer, for an unknown cause. So the zero of these shifts is unsure by about that much, and those from the blank were mostly more negative than the measured ones.", "threshold_shift_of_all_cells_V": {"mean": -0.776, "standard_error": 0.081, "cells": 123, "mean_from_the_stack_with_no_layer": -0.506}, "r2SCAN": {"vacuum_step_hafnia_less_silica_eV": 1.173, "slab_gap_eV": 1.556, "highest_filled_state_shares": {"O": 0.42, "Si": 0.0, "Hf": 0.03, "Ag": 0.55, "Mg": 0.0}, "lowest_empty_state_shares": {"O": 0.51, "Si": 0.46, "Hf": 0.0, "Ag": 0.01, "Mg": 0.02}, "threshold_shift_V": -1.969, "largest_force_left_eV_per_angstrom": 0.093, "dopants": {"Ag": {"effective_coordination_number": 3.39, "oxygen_bond_angstrom": 2.312, "share_of_its_oxygens_on_Si": 0.27, "share_of_its_oxygens_on_Hf": 0.93}, "Mg": {"effective_coordination_number": 4.03, "oxygen_bond_angstrom": 2.0, "share_of_its_oxygens_on_Si": 0.86, "share_of_its_oxygens_on_Hf": 0.36}}, "Si_O_Si_bridges": 38, "oxygens_on_one_Si": 19, "O_O_bonds": 0}, "structure_from_the_learned_potentials": {"cell_angstrom": [10.5, 10.5, 28.0], "elements": "O Si O O Si O O O Si O O O Si Si O O Si O O Si Si Si O O O O O O O Si Si O O Si O Si Si O Si O O O O O O O Si O O Si O Si O Si O Si O O O Si O O O Si O O Si Si O O O O O O Hf O O Hf O Hf O Hf O O Hf O O O O O O Hf O O Hf Hf O O Hf O Hf O O O O O O Hf Hf Hf O Hf O Hf Hf O Hf O O O O Hf O O O Hf Hf O O Hf O O O Hf O O Hf O O O Hf O O O Ag O Ag O O Mg Mg O Mg Mg O Ag Ag O", "tags": "11101001111001111000000001101101110011010000100011111010011010010000101122212222121121212211212111112211211111222112112211221221122212111222122111111111111111", "positions_angstrom": [[3.255, 3.347, 14.579], [6.974, 10.191, 14.886], [5.899, 6.072, 9.082], [5.727, 4.44, 7.233], [5.908, 8.308, 10.872], [9.86, 3.636, 5.833], [4.069, 10.345, 7.572], [7.331, 7.896, 10.19], [2.029, 1.349, 10.891], [6.898, 3.818, 9.594], [5.969, 9.894, 11.214], [3.89, 1.062, 5.23], [5.192, 7.603, 6.018], [5.895, 1.006, 10.929], [3.154, 5.855, 9.133], [1.062, 7.111, 10.368], [1.692, 6.464, 9.139], [2.062, 2.992, 5.582], [9.553, 6.292, 5.991], [6.739, 4.906, 8.391], [4.602, 10.347, 6.027], [10.162, 10.208, 6.459], [0.714, 2.523, 7.77], [4.682, 3.587, 5.145], [3.867, 2.398, 7.488], [6.544, 4.835, 12.603], [2.278, 2.514, 11.953], [0.279, 1.008, 5.662], [8.991, 2.415, 9.106], [8.482, 8.659, 9.346], [3.622, 2.554, 5.868], [8.799, 5.402, 13.759], [5.058, 1.867, 11.917], [5.44, 5.992, 12.928], [6.201, 0.14, 6.194], [4.479, 6.776, 8.861], [3.543, 3.362, 16.169], [0.548, 1.478, 10.206], [4.22, 1.172, 8.514], [3.061, 1.145, 9.664], [7.399, 4.626, 5.257], [4.439, 8.884, 5.32], [8.222, 4.952, 7.704], [5.248, 6.187, 5.223], [5.599, 1.218, 9.318], [1.017, 6.368, 7.699], [5.783, 4.693, 5.641], [9.318, 7.638, 8.327], [1.973, 9.946, 16.73], [7.995, 4.243, 13.007], [1.792, 10.376, 11.659], [1.247, 10.416, 13.257], [7.945, 0.11, 13.666], [8.778, 4.847, 6.158], [7.35, 0.791, 16.033], [7.301, 9.563, 6.697], [8.658, 9.953, 5.918], [7.829, 2.948, 13.977], [5.767, 7.412, 12.177], [10.303, 7.266, 7.083], [7.519, 1.479, 10.972], [10.142, 0.188, 8.013], [4.367, 7.405, 7.388], [8.035, 2.925, 10.311], [7.586, 9.566, 8.3], [0.325, 8.695, 6.429], [10.347, 1.604, 8.781], [0.586, 2.57, 6.154], [8.68, 3.723, 11.565], [6.732, 8.081, 6.295], [9.41, 9.346, 10.526], [4.587, 8.005, 9.92], [8.872, 9.401, 20.84], [5.372, 6.678, 21.039], [1.873, 8.152, 22.425], [5.386, 9.953, 14.532], [3.614, 1.756, 22.849], [0.119, 0.316, 21.319], [5.365, 4.149, 20.843], [0.119, 5.565, 21.326], [5.453, 6.444, 14.485], [5.374, 8.152, 22.43], [0.11, 5.212, 19.099], [4.937, 9.764, 17.061], [7.12, 0.314, 21.326], [4.266, 2.655, 18.936], [7.118, 1.754, 22.854], [7.086, 0.388, 19.058], [0.122, 9.447, 22.792], [1.87, 6.678, 21.037], [9.891, 0.462, 16.263], [8.785, 4.218, 18.622], [1.869, 1.428, 21.033], [1.693, 7.719, 18.049], [8.866, 2.901, 22.43], [1.39, 8.029, 15.992], [1.083, 5.107, 13.573], [10.02, 7.403, 15.509], [8.961, 0.402, 18.029], [4.697, 4.399, 16.656], [1.867, 2.9, 22.426], [7.125, 9.448, 22.802], [0.915, 8.846, 13.437], [0.246, 0.157, 19.12], [3.622, 7.008, 22.849], [2.255, 3.718, 17.153], [1.55, 6.015, 16.214], [5.364, 1.164, 18.228], [1.923, 9.644, 18.733], [1.862, 5.518, 18.163], [0.119, 1.753, 22.85], [3.62, 5.565, 21.324], [8.871, 6.678, 21.038], [9.184, 1.55, 14.826], [10.337, 5.239, 15.025], [8.869, 1.431, 21.037], [3.649, 10.481, 15.628], [10.407, 3.162, 14.971], [3.624, 9.45, 22.801], [0.123, 7.006, 22.853], [6.642, 2.894, 18.015], [8.356, 7.401, 16.724], [5.377, 9.399, 20.844], [5.37, 1.427, 21.04], [7.103, 5.251, 19.22], [8.873, 8.152, 22.427], [7.119, 5.563, 21.327], [3.613, 5.543, 19.131], [9.364, 2.41, 18.226], [3.619, 0.314, 21.323], [7.11, 4.196, 22.804], [1.876, 9.399, 20.84], [6.351, 7.073, 17.189], [5.366, 2.902, 22.429], [3.577, 0.143, 19.182], [8.924, 5.359, 16.91], [5.358, 7.963, 15.749], [8.861, 4.151, 20.846], [7.124, 7.004, 22.855], [1.867, 4.149, 20.843], [5.306, 4.307, 18.658], [0.112, 4.196, 22.8], [3.615, 4.199, 22.801], [10.37, 0.838, 13.186], [2.604, 6.647, 13.597], [8.886, 8.803, 17.882], [6.779, 3.651, 15.823], [4.089, 5.293, 12.429], [7.308, 8.632, 15.361], [1.482, 3.169, 13.698], [0.578, 8.605, 11.445], [2.329, 0.59, 14.201], [4.043, 3.315, 12.659], [8.786, 0.206, 11.938], [4.117, 1.78, 16.454], [1.661, 2.422, 18.901], [6.222, 8.326, 19.052], [3.321, 8.28, 15.285]]}, "structure_after_r2SCAN": {"cell_angstrom": [10.5, 10.5, 28.0], "elements": "O Si O O Si O O O Si O O O Si Si O O Si O O Si Si Si O O O O O O O Si Si O O Si O Si Si O Si O O O O O O O Si O O Si O Si O Si O Si O O O Si O O O Si O O Si Si O O O O O O Hf O O Hf O Hf O Hf O O Hf O O O O O O Hf O O Hf Hf O O Hf O Hf O O O O O O Hf Hf Hf O Hf O Hf Hf O Hf O O O O Hf O O O Hf Hf O O Hf O O O Hf O O Hf O O O Hf O O O Ag O Ag O O Mg Mg O Mg Mg O Ag Ag O", "tags": "11101001111001111000000001101101110011010000100011111010011010010000101122212222121121212211212111112211211111222112112211221221122212111222122111111111111111", "positions_angstrom": [[3.348, 3.214, 14.355], [6.893, 9.942, 14.648], [5.901, 6.072, 9.066], [5.727, 4.44, 7.233], [5.923, 8.274, 10.84], [9.86, 3.636, 5.833], [4.069, 10.345, 7.572], [7.332, 7.848, 10.139], [1.998, 1.22, 10.85], [6.872, 3.771, 9.537], [6.011, 9.858, 11.141], [3.89, 1.062, 5.23], [5.192, 7.603, 6.018], [5.928, 0.964, 10.881], [3.162, 5.843, 9.094], [1.061, 7.049, 10.37], [1.689, 6.408, 9.141], [2.062, 2.992, 5.582], [9.553, 6.292, 5.991], [6.739, 4.906, 8.391], [4.602, 10.347, 6.027], [10.162, 10.208, 6.459], [0.714, 2.523, 7.77], [4.682, 3.587, 5.145], [3.867, 2.398, 7.488], [6.669, 4.752, 12.282], [2.286, 2.39, 11.864], [0.279, 1.008, 5.662], [8.958, 2.382, 8.973], [8.479, 8.645, 9.34], [3.622, 2.554, 5.868], [8.834, 5.256, 13.627], [5.071, 1.803, 11.855], [5.514, 5.822, 12.69], [6.201, 0.14, 6.194], [4.479, 6.776, 8.861], [3.712, 3.077, 15.911], [0.504, 1.439, 10.206], [4.22, 1.172, 8.514], [3.026, 1.051, 9.612], [7.399, 4.626, 5.257], [4.439, 8.884, 5.32], [8.222, 4.952, 7.704], [5.248, 6.187, 5.223], [5.61, 1.213, 9.276], [1.017, 6.368, 7.699], [5.783, 4.693, 5.641], [9.318, 7.638, 8.327], [2.035, 9.614, 16.451], [8.074, 4.131, 12.798], [1.724, 10.257, 11.609], [1.17, 10.34, 13.222], [7.926, -0.054, 13.524], [8.778, 4.847, 6.158], [7.077, 0.596, 15.802], [7.301, 9.563, 6.697], [8.658, 9.953, 5.918], [7.887, 2.772, 13.668], [5.793, 7.336, 12.112], [10.303, 7.266, 7.083], [7.538, 1.456, 10.885], [10.142, 0.188, 8.013], [4.367, 7.405, 7.388], [8.042, 2.886, 10.202], [7.586, 9.566, 8.3], [0.325, 8.695, 6.429], [10.347, 1.604, 8.781], [0.586, 2.57, 6.154], [8.814, 3.676, 11.366], [6.732, 8.081, 6.295], [9.407, 9.317, 10.507], [4.581, 8.008, 9.903], [9.122, 8.961, 20.54], [5.623, 6.238, 20.74], [2.124, 7.712, 22.125], [5.348, 9.644, 14.181], [3.865, 1.316, 22.549], [0.37, -0.124, 21.019], [5.616, 3.708, 20.543], [0.37, 5.124, 21.026], [5.519, 6.087, 14.277], [5.625, 7.711, 22.13], [0.313, 4.803, 18.787], [4.983, 9.419, 16.697], [7.371, -0.126, 21.026], [4.622, 2.225, 18.545], [7.369, 1.314, 22.554], [7.316, 0.014, 18.737], [0.373, 9.007, 22.492], [2.121, 6.237, 20.737], [9.741, -0.014, 15.996], [8.959, 3.791, 18.316], [2.119, 0.988, 20.733], [2.001, 7.35, 17.762], [9.117, 2.46, 22.13], [1.449, 7.721, 15.727], [1.093, 4.689, 13.369], [10.078, 7.097, 15.251], [9.235, -0.053, 17.926], [4.886, 4.081, 16.4], [2.117, 2.46, 22.126], [7.376, 9.007, 22.502], [0.888, 8.772, 13.453], [0.533, -0.256, 18.854], [3.872, 6.568, 22.549], [2.438, 3.406, 16.902], [1.584, 5.696, 15.986], [5.742, 0.832, 17.722], [2.227, 9.24, 18.465], [2.055, 5.188, 17.917], [0.369, 1.313, 22.55], [3.871, 5.125, 21.024], [9.122, 6.238, 20.738], [9.071, 1.376, 14.834], [10.4, 4.954, 14.862], [9.12, 0.991, 20.737], [3.666, 10.192, 15.334], [10.389, 2.884, 14.955], [3.875, 9.01, 22.501], [0.374, 6.565, 22.554], [6.971, 2.636, 17.658], [8.424, 7.076, 16.449], [5.628, 8.958, 20.544], [5.621, 0.987, 20.74], [7.337, 4.896, 18.935], [9.124, 7.711, 22.127], [7.37, 5.123, 21.028], [3.849, 5.14, 18.841], [9.521, 1.976, 17.84], [3.87, -0.126, 21.023], [7.36, 3.756, 22.504], [2.127, 8.959, 20.54], [6.401, 6.712, 16.896], [5.617, 2.462, 22.129], [3.852, -0.268, 18.876], [9.003, 5.036, 16.645], [5.386, 7.648, 15.501], [9.111, 3.71, 20.546], [7.374, 6.564, 22.555], [2.117, 3.709, 20.543], [5.552, 3.953, 18.39], [0.362, 3.756, 22.5], [3.866, 3.759, 22.501], [10.324, 0.776, 13.122], [2.615, 6.219, 13.454], [9.053, 8.358, 17.657], [6.903, 3.633, 15.484], [4.174, 5.172, 12.104], [7.301, 8.408, 15.152], [1.514, 2.769, 13.7], [0.514, 8.482, 11.491], [2.265, 0.594, 14.094], [3.992, 3.242, 12.489], [8.817, 0.225, 11.865], [4.226, 1.475, 16.076], [2.146, 2.003, 18.628], [6.097, 7.87, 18.724], [3.342, 7.945, 14.939]]}, "run_times": ["melt and quench of 2 cells with the learned potential PET-MAD, 64 runs (158 atoms): 2,712 to 5,168 s each on 4 vCPUs (AMD EPYC, Intel Xeon).", "r²SCAN relaxation, 124 runs (158 atoms): 103 to 993 s each on 16 vCPUs (AMD EPYC, Intel Xeon).", "HSE06 single point, 3 runs (158 atoms): 887 to 1,082 s each on 16 vCPUs (Intel Xeon)."]}